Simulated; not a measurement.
{"material": "amorphous Ga₀.₈Al₀.₂O₁.₅ on monolayer MoTe₂", "family": "amorphous insulators on monolayer channels", "design": {"channel": "MoTe2", "host": "Ga", "guest": "Al", "share": 0.2, "nitrogen": 0}, "what": "one periodic stack of amorphous Ga₀.₈Al₀.₂O₁.₅ and monolayer MoTe₂, with two interfaces", "formula": "Al14Ga56Mo12H8O109Te24", "method": "A stack is periodic, with one perfect trigonal prismatic sheet of 12 formula units between the two faces of a film of the insulator. The film was melted and quenched alone by the learned potential PET-MAD, with every mass set to 25 u, and four hydrogens on each face, which extra anions balance (two H₂O in an oxide). Restraints kept it within 21 Å, the anions apart, and each hydrogen on an anion near its face. That potential, with D3's dispersion, laid the sheet on the film and set the stack's height. Then r²SCAN+rVV10 relaxed its atoms for up to about eight steps at Γ, and r²SCAN at one other k-point lined up the sheet and the film's middle by the potentials at their atoms. The insulator's edges are medians over 6 cells of the glass alone, which PET-MAD quenched and r²SCAN relaxed. They are from PBE0 with 1/ε∞ of exact exchange, in one snapshot of PET-MAD's zero-point and 300 K vibrations. The sheet is cut from the 2H crystal, as r²SCAN+rVV10 relaxes that. Its edges are the free sheet's in HSE06, each moved as spin–orbit coupling moves r²SCAN's. The code is our DFT code, but for the crystal, the spin–orbit shifts and the glass's ε∞, which are VASP's.", "check_against_measurements": {"summary": "This method failed its check, against 20 barriers for holes by photoemission on MoS₂ and WS₂ of one or more layers. A change of insulator was 1.31 eV off (root mean square), where 0.5 was allowed and predicting no change gives 1.28. The values were 1.0 eV off, and the worst, one each of TiO₂ and ZnO, 2.5 eV. Three changes of channel on silica were 0.95 eV off, against 0.57. Six conduction edges by internal photoemission were from 0.4 eV too low to 1.4 eV too high. These figures are from before hydrogen was tethered to the anions in the melt. The channel's gap, which the barrier for electrons subtracts, is unchecked, as are the density, the permittivity and the bonds.", "properties": {}}, "caveats": ["The barriers rest on the dipoles of the film's faces, which the potential and the assumed amount of hydrogen set, and the standard errors leave that out. The potential feels no long-range field, and nothing keeps a film unpolarised. So a stack's barriers are for the film's middle, between faces whose own can differ by 2 eV. An insulator that is grown on a sheet may meet it quite differently, and its screening of the sheet's gap isn't included.", "A stack has a gap if r²SCAN gives it over 0.3 eV at its one k-point. The others are averaged in, and the mean is unsound if they are the majority.", "By our own rule, a cell is partly crystallised if its cations' strongest Bragg peak is over half a perfect crystal's. Glassy ones have 0.15 to 0.4 of it, and some lie between.", "The hybrid's gaps of these glasses can miss those of real films by about 2 eV either way. Silica's is 9.9 eV against a measured 8.9 (Afanas'ev and Stesmans, 2000).", "The quick quench leaves defects in some films, such as molecules of water, or silicon with under four anions."], "this_stack": {"electron_barrier_ev": 0.173, "hole_barrier_ev": 3.466, "r2scan_gap_at_one_k_point_ev": 1.521}, "mean_of_all_stacks": {"electron_barrier_ev": -0.2, "hole_barrier_ev": 3.839, "percent_with_a_gap": 93.75}, "partly_crystallised": false, "strongest_bragg_peak_of_the_cations": 0.166, "closest_pair_across_without_hydrogen": {"atoms": "Te–O", "angstrom": 3.05}, "hydrogens_on_no_anion": 0, "quench_ps": 15.3, "structure_from_learned_potential": {"lattice_angstrom": [[12.271, 0.0, 0.0], [-6.135, 10.627, 0.0], [0.0, 0.0, 25.468]], "sites_fractional": [["Mo", 0.1849, 0.6897, 0.056], ["Te", 0.8521, 0.3561, 0.9849], ["Te", 0.8532, 0.3602, 0.1252], ["Mo", 0.3535, 0.025, 0.0567], ["Te", 0.0194, 0.6917, 0.985], ["Te", 0.0181, 0.6881, 0.127], ["Mo", 0.1867, 0.1907, 0.0563], ["Te", 0.8542, 0.8569, 0.987], ["Te", 0.852, 0.8535, 0.1288], ["Mo", 0.3528, 0.5241, 0.0562], ["Te", 0.0187, 0.1879, 0.9863], ["Te", 0.021, 0.1922, 0.1272], ["Mo", 0.5207, 0.8567, 0.0577], ["Te", 0.1865, 0.5236, 0.9851], ["Te", 0.1856, 0.5242, 0.1261], ["Mo", 0.521, 0.3571, 0.0553], ["Te", 0.1856, 0.0231, 0.9861], ["Te", 0.1864, 0.0247, 0.1274], ["Mo", 0.6858, 0.6897, 0.0566], ["Te", 0.3531, 0.3571, 0.9853], ["Te", 0.3547, 0.3576, 0.1259], ["Mo", 0.8557, 0.0223, 0.0589], ["Te", 0.5196, 0.6906, 0.986], ["Te", 0.5194, 0.6892, 0.1274], ["Mo", 0.687, 0.1907, 0.0568], ["Te", 0.3529, 0.8568, 0.9873], ["Te", 0.3523, 0.8569, 0.1268], ["Mo", 0.852, 0.5248, 0.0549], ["Te", 0.5207, 0.189, 0.9855], ["Te", 0.5207, 0.1916, 0.1267], ["Mo", 0.0197, 0.8567, 0.0573], ["Te", 0.6854, 0.5247, 0.9843], ["Te", 0.6858, 0.5226, 0.1264], ["Mo", 0.0195, 0.3573, 0.0556], ["Te", 0.6931, 0.0239, 0.9894], ["Te", 0.6873, 0.0243, 0.1285], ["O", 0.5957, 0.9942, 0.712], ["O", 0.5866, 0.0494, 0.5991], ["O", 0.5071, 0.6347, 0.3818], ["O", 0.3698, 0.812, 0.5513], ["Ga", 0.801, 0.6892, 0.4976], ["O", 0.4662, 0.8131, 0.3218], ["O", 0.9645, 0.0072, 0.7231], ["O", 0.0612, 0.3076, 0.4639], ["Ga", 0.7301, 0.4593, 0.7802], ["O", 0.5053, 0.7868, 0.6301], ["O", 0.8746, 0.206, 0.5682], ["Al", 0.9245, 0.2691, 0.5023], ["Ga", 0.1263, 0.456, 0.4156], ["O", 0.6718, 0.204, 0.4166], ["O", 0.5454, 0.7508, 0.4841], ["O", 0.7269, 0.7136, 0.6652], ["Ga", 0.2193, 0.4247, 0.5231], ["O", 0.3248, 0.484, 0.7543], ["Ga", 0.2989, 0.8949, 0.5885], ["O", 0.1521, 0.0544, 0.4841], ["Ga", 0.0418, 0.3502, 0.2496], ["Ga", 0.9785, 0.1688, 0.7299], ["Ga", 0.1604, 0.4445, 0.7798], ["O", 0.1235, 0.687, 0.6607], ["Ga", 0.054, 0.98, 0.5463], ["O", 0.4027, 0.1212, 0.8551], ["O", 0.5657, 0.9613, 0.8908], ["Ga", 0.1068, 0.5556, 0.6147], ["O", 0.3834, 0.1613, 0.2489], ["O", 0.7444, 0.2327, 0.3211], ["O", 0.6515, 0.2716, 0.55], ["O", 0.62, 0.3096, 0.74], ["O", 0.9915, 0.0927, 0.525], ["O", 0.5938, 0.4445, 0.5138], ["Ga", 0.4835, 0.027, 0.8536], ["Ga", 0.3988, 0.0024, 0.4785], ["Ga", 0.302, 0.0704, 0.6859], ["Ga", 0.4617, 0.8734, 0.3875], ["Ga", 0.7049, 0.0985, 0.7669], ["Ga", 0.9056, 0.9397, 0.4034], ["O", 0.1255, 0.279, 0.7618], ["O", 0.7092, 0.6601, 0.438], ["O", 0.7182, 0.4236, 0.4225], ["Ga", 0.5919, 0.5136, 0.5816], ["O", 0.198, 0.5956, 0.3596], ["Ga", 0.7992, 0.3482, 0.381], ["O", 0.4855, 0.2419, 0.336], ["Ga", 0.3073, 0.3287, 0.7374], ["Ga", 0.1086, 0.2259, 0.3492], ["O", 0.6078, 0.3846, 0.8348], ["O", 0.6836, 0.7989, 0.8874], ["Al", 0.2065, 0.6513, 0.7069], ["O", 0.8613, 0.2256, 0.7395], ["O", 0.8627, 0.3694, 0.4905], ["Ga", 0.3035, 0.1327, 0.319], ["O", 0.4702, 0.4101, 0.702], ["O", 0.6695, 0.4731, 0.6365], ["O", 0.7427, 0.0067, 0.2829], ["Ga", 0.4852, 0.1948, 0.5743], ["O", 0.5999, 0.1344, 0.8062], ["Ga", 0.7234, 0.4017, 0.4978], ["Ga", 0.0212, 0.9022, 0.7502], ["O", 0.2302, 0.2338, 0.3029], ["O", 0.5008, 0.5752, 0.8405], ["O", 0.6703, 0.3536, 0.2365], ["O", 0.3464, 0.7659, 0.4338], ["O", 0.0236, 0.4004, 0.8376], ["O", 0.3571, 0.7585, 0.7292], ["O", 0.99, 0.229, 0.3057], ["O", 0.2684, 0.5925, 0.8209], ["Ga", 0.5432, 0.077, 0.6661], ["O", 0.1831, 0.3639, 0.2243], ["Ga", 0.4977, 0.2224, 0.7937], ["O", 0.7007, 0.5647, 0.7372], ["O", 0.3565, 0.5359, 0.2938], ["O", 0.4545, 0.189, 0.4655], ["O", 0.4622, 0.4232, 0.2639], ["Al", 0.2999, 0.3806, 0.267], ["Ga", 0.7711, 0.7213, 0.3105], ["Al", 0.9956, 0.5159, 0.508], ["O", 0.2654, 0.0977, 0.3869], ["O", 0.024, 0.1104, 0.4016], ["O", 0.8621, 0.5718, 0.5119], ["O", 0.3244, 0.8906, 0.8382], ["O", 0.2539, 0.5839, 0.6491], ["O", 0.0923, 0.5791, 0.4536], ["O", 0.1591, 0.085, 0.5994], ["Ga", 0.2682, 0.253, 0.6093], ["O", 0.19, 0.9569, 0.2975], ["Al", 0.4271, 0.6244, 0.7932], ["O", 0.4854, 0.1996, 0.6504], ["Ga", 0.7326, 0.2053, 0.5901], ["O", 0.8531, 0.474, 0.3203], ["Ga", 0.5726, 0.5878, 0.6958], ["O", 0.0003, 0.1752, 0.6559], ["O", 0.5447, 0.9902, 0.4949], ["O", 0.0215, 0.8864, 0.3946], ["Ga", 0.5128, 0.1845, 0.3981], ["O", 0.6587, 0.5545, 0.3327], ["O", 0.2588, 0.2055, 0.6818], ["Ga", 0.5475, 0.9001, 0.5645], ["O", 0.0749, 0.6264, 0.5574], ["O", 0.964, 0.8154, 0.5147], ["O", 0.8689, 0.2791, 0.2382], ["Ga", 0.4276, 0.3207, 0.4882], ["O", 0.4823, 0.7867, 0.8147], ["O", 0.1278, 0.9464, 0.6876], ["O", 0.4136, 0.2993, 0.5704], ["O", 0.2129, 0.381, 0.3787], ["Ga", 0.6402, 0.8829, 0.8418], ["O", 0.2235, 0.8836, 0.4549], ["O", 0.4432, 0.0092, 0.4016], ["Ga", 0.1087, 0.1798, 0.4695], ["Al", 0.0211, 0.2871, 0.6065], ["O", 0.2564, 0.7076, 0.2527], ["O", 0.8137, 0.119, 0.4738], ["Al", 0.6402, 0.7663, 0.4299], ["O", 0.9552, 0.738, 0.7223], ["Ga", 0.3191, 0.6599, 0.3084], ["O", 0.3608, 0.9646, 0.6551], ["O", 0.708, 0.6762, 0.5562], ["O", 0.5376, 0.6937, 0.7344], ["Al", 0.8247, 0.163, 0.2919], ["Al", 0.1681, 0.981, 0.4293], ["O", 0.8837, 0.5116, 0.8103], ["O", 0.0642, 0.4212, 0.5432], ["O", 0.1828, 0.3333, 0.5892], ["Ga", 0.0261, 0.5458, 0.335], ["Ga", 0.8216, 0.9985, 0.5154], ["Ga", 0.3802, 0.6949, 0.4938], ["O", 0.0815, 0.7121, 0.3608], ["Ga", 0.6623, 0.0613, 0.4427], ["Al", 0.3947, 0.6246, 0.6145], ["Ga", 0.9916, 0.6028, 0.7575], ["O", 0.9273, 0.9197, 0.6048], ["Ga", 0.6458, 0.8676, 0.3179], ["Ga", 0.5297, 0.3185, 0.2694], ["Ga", 0.4896, 0.4306, 0.8301], ["O", 0.3387, 0.5815, 0.5503], ["O", 0.9716, 0.4028, 0.3806], ["Ga", 0.7574, 0.805, 0.6053], ["O", 0.9216, 0.7702, 0.2846], ["O", 0.3645, 0.0803, 0.7526], ["Ga", 0.5209, 0.5755, 0.3097], ["Ga", 0.0346, 0.0392, 0.6533], ["Al", 0.805, 0.6135, 0.6793], ["Ga", 0.8726, 0.3558, 0.6936], ["Ga", 0.0469, 0.8266, 0.331], ["Ga", 0.3716, 0.4857, 0.4109], ["O", 0.6351, 0.7289, 0.2786], ["Ga", 0.9889, 0.713, 0.5616], ["Al", 0.0604, 0.7883, 0.6597], ["Al", 0.5725, 0.3547, 0.6825], ["Ga", 0.3049, 0.7543, 0.8014], ["O", 0.4669, 0.4094, 0.4209], ["O", 0.1025, 0.9469, 0.8112], ["O", 0.8649, 0.5003, 0.7053], ["Ga", 0.1828, 0.7305, 0.4204], ["O", 0.4888, 0.5537, 0.623], ["O", 0.9154, 0.6843, 0.626], ["O", 0.6297, 0.9189, 0.3985], ["Ga", 0.6371, 0.5088, 0.4033], ["O", 0.7217, 0.2403, 0.659], ["O", 0.1567, 0.7252, 0.7643], ["O", 0.9874, 0.3959, 0.6389], ["O", 0.3746, 0.2897, 0.7962], ["O", 0.0819, 0.5009, 0.7339], ["O", 0.768, 0.8366, 0.3607], ["O", 0.2714, 0.3152, 0.4893], ["Al", 0.7888, 0.3534, 0.2719], ["O", 0.2838, 0.5303, 0.4574], ["O", 0.7093, 0.9128, 0.5679], ["O", 0.3689, 0.0409, 0.5472], ["O", 0.8002, 0.8865, 0.4612], ["Ga", 0.5149, 0.8179, 0.7028], ["Ga", 0.2654, 0.9984, 0.8129], ["O", 0.0584, 0.5077, 0.2648], ["O", 0.7565, 0.0079, 0.8033], ["O", 0.1332, 0.8548, 0.5927], ["H", 0.3331, 0.1595, 0.2194], ["H", 0.1982, 0.9377, 0.2616], ["H", 0.1345, 0.5842, 0.2496], ["H", 0.3186, 0.7565, 0.2265], ["H", 0.5013, 0.885, 0.9073], ["H", 0.6307, 0.7111, 0.877], ["H", 0.9626, 0.4287, 0.8273], ["H", 0.0737, 0.4587, 0.865]]}, "structure_after_r2scan": {"lattice_angstrom": [[12.271, 0.0, 0.0], [-6.135, 10.627, 0.0], [0.0, 0.0, 25.468]], "sites_fractional": [["Mo", 0.1825, 0.7864, 0.0559], ["Te", 0.8456, 0.4521, 0.9854], ["Te", 0.8495, 0.4537, 0.1288], ["Mo", 0.3467, 0.1181, 0.0563], ["Te", 0.0138, 0.7867, 0.9865], ["Te", 0.0158, 0.7862, 0.1272], ["Mo", 0.1849, 0.287, 0.0568], ["Te", 0.8478, 0.953, 0.9859], ["Te", 0.8483, 0.9527, 0.1296], ["Mo", 0.3439, 0.6142, 0.0567], ["Te", 0.0132, 0.2837, 0.9871], ["Te", 0.0142, 0.2863, 0.1249], ["Mo", 0.5146, 0.955, 0.0575], ["Te", 0.18, 0.6183, 0.9851], ["Te", 0.179, 0.6183, 0.1262], ["Mo", 0.5145, 0.4545, 0.0562], ["Te", 0.1805, 0.1184, 0.9858], ["Te", 0.1825, 0.1205, 0.1277], ["Mo", 0.686, 0.7869, 0.0578], ["Te", 0.3477, 0.4512, 0.9847], ["Te", 0.35, 0.4528, 0.1275], ["Mo", 0.8445, 0.1159, 0.0579], ["Te", 0.515, 0.7832, 0.9897], ["Te", 0.5135, 0.7844, 0.127], ["Mo", 0.6828, 0.289, 0.0585], ["Te", 0.3498, 0.9537, 0.9857], ["Te", 0.3468, 0.9521, 0.1273], ["Mo", 0.8481, 0.6174, 0.0573], ["Te", 0.5151, 0.2862, 0.9861], ["Te", 0.5123, 0.2872, 0.1265], ["Mo", 0.0138, 0.9541, 0.0575], ["Te", 0.6833, 0.6198, 0.9865], ["Te", 0.682, 0.6184, 0.1282], ["Mo", 0.012, 0.4538, 0.0559], ["Te", 0.6826, 0.1242, 0.988], ["Te", 0.6792, 0.1196, 0.129], ["O", 0.6, 0.9772, 0.7108], ["O", 0.5864, 0.0305, 0.5986], ["O", 0.5054, 0.6157, 0.3824], ["O", 0.3704, 0.7925, 0.5513], ["Ga", 0.8039, 0.6732, 0.497], ["O", 0.4664, 0.7933, 0.3225], ["O", 0.9689, 0.9883, 0.7235], ["O", 0.0516, 0.2827, 0.4587], ["Ga", 0.7324, 0.4397, 0.7796], ["O", 0.508, 0.7689, 0.63], ["O", 0.8731, 0.1847, 0.5681], ["Al", 0.9237, 0.2485, 0.5017], ["Ga", 0.122, 0.4359, 0.4157], ["O", 0.6653, 0.1877, 0.4152], ["O", 0.5456, 0.7324, 0.4843], ["O", 0.7287, 0.6945, 0.665], ["Ga", 0.2223, 0.4065, 0.5249], ["O", 0.3285, 0.4636, 0.7541], ["Ga", 0.3006, 0.8747, 0.5896], ["O", 0.1499, 0.0373, 0.482], ["Ga", 0.0376, 0.3323, 0.2441], ["Ga", 0.9787, 0.1478, 0.7304], ["Ga", 0.1644, 0.4258, 0.7796], ["O", 0.1258, 0.6695, 0.6634], ["Ga", 0.0525, 0.9646, 0.5448], ["O", 0.4117, 0.103, 0.8558], ["O", 0.5926, 0.9545, 0.8886], ["Ga", 0.1079, 0.5383, 0.6188], ["O", 0.3806, 0.1437, 0.2491], ["O", 0.742, 0.2196, 0.3194], ["O", 0.6503, 0.2534, 0.55], ["O", 0.6236, 0.2898, 0.7392], ["O", 0.9903, 0.077, 0.5236], ["O", 0.5932, 0.426, 0.5142], ["Ga", 0.4925, 0.0074, 0.8564], ["Ga", 0.3977, 0.9788, 0.4799], ["Ga", 0.3046, 0.0501, 0.6871], ["Ga", 0.4613, 0.8496, 0.3886], ["Ga", 0.7085, 0.0811, 0.7658], ["Ga", 0.9063, 0.9215, 0.4025], ["O", 0.1275, 0.2596, 0.7609], ["O", 0.7078, 0.6416, 0.4386], ["O", 0.7217, 0.4117, 0.4229], ["Ga", 0.5966, 0.4972, 0.5816], ["O", 0.1973, 0.5797, 0.3614], ["Ga", 0.7935, 0.3317, 0.3792], ["O", 0.4839, 0.2271, 0.3359], ["Ga", 0.309, 0.3076, 0.7376], ["Ga", 0.1024, 0.2114, 0.3468], ["O", 0.6107, 0.3651, 0.8335], ["O", 0.7043, 0.7812, 0.8793], ["Al", 0.2123, 0.6368, 0.7092], ["O", 0.8641, 0.209, 0.7386], ["O", 0.8607, 0.3495, 0.4922], ["Ga", 0.3007, 0.1156, 0.3177], ["O", 0.4718, 0.3892, 0.7015], ["O", 0.6717, 0.4542, 0.6363], ["O", 0.7409, 0.9917, 0.2845], ["Ga", 0.4842, 0.1742, 0.5739], ["O", 0.6034, 0.1134, 0.806], ["Ga", 0.7234, 0.3837, 0.4974], ["Ga", 0.0258, 0.8838, 0.751], ["O", 0.2274, 0.2163, 0.3038], ["O", 0.5042, 0.5546, 0.84], ["O", 0.6671, 0.3395, 0.2359], ["O", 0.3455, 0.7463, 0.4356], ["O", 0.026, 0.3794, 0.8362], ["O", 0.3627, 0.7468, 0.7294], ["O", 0.9859, 0.2151, 0.3033], ["O", 0.2746, 0.5749, 0.8195], ["Ga", 0.545, 0.0581, 0.6657], ["O", 0.1812, 0.3435, 0.2238], ["Ga", 0.5035, 0.2017, 0.7942], ["O", 0.7026, 0.5448, 0.7366], ["O", 0.3536, 0.5195, 0.2936], ["O", 0.4515, 0.169, 0.4668], ["O", 0.4588, 0.4052, 0.2652], ["Al", 0.2975, 0.3638, 0.2669], ["Ga", 0.7683, 0.7002, 0.3109], ["Al", 0.9952, 0.4941, 0.509], ["O", 0.2787, 0.0728, 0.3863], ["O", 0.0256, 0.0916, 0.3987], ["O", 0.8633, 0.555, 0.5123], ["O", 0.3332, 0.873, 0.8398], ["O", 0.258, 0.5685, 0.6505], ["O", 0.0922, 0.5602, 0.4551], ["O", 0.158, 0.0654, 0.5982], ["Ga", 0.2684, 0.2324, 0.61], ["O", 0.1846, 0.94, 0.2961], ["Al", 0.4321, 0.6058, 0.7932], ["O", 0.4861, 0.1799, 0.6499], ["Ga", 0.7319, 0.186, 0.5889], ["O", 0.8522, 0.4605, 0.319], ["Ga", 0.5746, 0.5672, 0.6956], ["O", 0.0004, 0.1551, 0.656], ["O", 0.546, 0.9721, 0.4958], ["O", 0.0242, 0.8707, 0.394], ["Ga", 0.4974, 0.1584, 0.3975], ["O", 0.655, 0.5355, 0.3337], ["O", 0.2596, 0.1836, 0.6819], ["Ga", 0.5488, 0.8815, 0.5641], ["O", 0.0698, 0.5988, 0.5604], ["O", 0.967, 0.7984, 0.515], ["O", 0.8649, 0.2667, 0.2359], ["Ga", 0.4252, 0.3009, 0.4893], ["O", 0.4901, 0.7694, 0.8139], ["O", 0.1303, 0.9274, 0.6875], ["O", 0.4107, 0.2761, 0.5695], ["O", 0.2106, 0.3641, 0.3781], ["Ga", 0.651, 0.8653, 0.8394], ["O", 0.2228, 0.8632, 0.4555], ["O", 0.4471, 0.9874, 0.404], ["Ga", 0.1065, 0.1629, 0.4671], ["Al", 0.0209, 0.2662, 0.606], ["O", 0.2538, 0.6988, 0.2567], ["O", 0.8082, 0.0995, 0.4735], ["Al", 0.6412, 0.7493, 0.4299], ["O", 0.9582, 0.7194, 0.7229], ["Ga", 0.3164, 0.6425, 0.3088], ["O", 0.3631, 0.945, 0.6556], ["O", 0.7119, 0.6591, 0.5562], ["O", 0.5371, 0.6724, 0.733], ["Al", 0.8208, 0.1495, 0.2896], ["Al", 0.1704, 0.962, 0.4289], ["O", 0.8857, 0.4891, 0.8086], ["O", 0.0628, 0.3928, 0.5405], ["O", 0.1847, 0.3149, 0.5913], ["Ga", 0.024, 0.5279, 0.3344], ["Ga", 0.8195, 0.9809, 0.5145], ["Ga", 0.3801, 0.6742, 0.4944], ["O", 0.0783, 0.6931, 0.3614], ["Ga", 0.6578, 0.0459, 0.4414], ["Al", 0.3976, 0.6063, 0.6156], ["Ga", 0.9964, 0.5839, 0.7573], ["O", 0.9274, 0.9027, 0.6042], ["Ga", 0.6457, 0.8498, 0.3177], ["Ga", 0.5266, 0.3006, 0.2687], ["Ga", 0.4916, 0.41, 0.8293], ["O", 0.3405, 0.5628, 0.5514], ["O", 0.9674, 0.3875, 0.3808], ["Ga", 0.7584, 0.7869, 0.6054], ["O", 0.9185, 0.7502, 0.2851], ["O", 0.3684, 0.0604, 0.7532], ["Ga", 0.5179, 0.5571, 0.3092], ["Ga", 0.0355, 0.0195, 0.6533], ["Al", 0.808, 0.5952, 0.6795], ["Ga", 0.8722, 0.336, 0.6927], ["Ga", 0.0458, 0.8078, 0.3303], ["Ga", 0.3687, 0.4674, 0.4105], ["O", 0.634, 0.7106, 0.2792], ["Ga", 0.9901, 0.6936, 0.5617], ["Al", 0.0622, 0.7698, 0.6601], ["Al", 0.5743, 0.3344, 0.682], ["Ga", 0.313, 0.7381, 0.8027], ["O", 0.4637, 0.3909, 0.4225], ["O", 0.1106, 0.9297, 0.8111], ["O", 0.8694, 0.4829, 0.704], ["Ga", 0.1818, 0.7092, 0.4199], ["O", 0.4912, 0.5344, 0.6226], ["O", 0.9175, 0.6676, 0.6264], ["O", 0.6298, 0.8993, 0.3994], ["Ga", 0.6336, 0.4898, 0.4039], ["O", 0.7224, 0.2219, 0.6579], ["O", 0.1612, 0.7065, 0.7664], ["O", 0.9889, 0.3762, 0.6384], ["O", 0.3767, 0.2682, 0.796], ["O", 0.0872, 0.4843, 0.7339], ["O", 0.7669, 0.817, 0.3612], ["O", 0.2677, 0.2952, 0.4902], ["Al", 0.7874, 0.3413, 0.27], ["O", 0.2815, 0.5095, 0.4584], ["O", 0.7097, 0.8937, 0.5674], ["O", 0.3678, 0.0193, 0.5479], ["O", 0.8031, 0.869, 0.4611], ["Ga", 0.5192, 0.8009, 0.7031], ["Ga", 0.273, 0.9794, 0.8148], ["O", 0.0626, 0.491, 0.2653], ["O", 0.7637, 0.9881, 0.7977], ["O", 0.1351, 0.832, 0.5933], ["H", 0.3312, 0.138, 0.2184], ["H", 0.193, 0.9201, 0.2601], ["H", 0.1337, 0.5694, 0.2494], ["H", 0.3174, 0.7537, 0.2322], ["H", 0.5459, 0.8882, 0.9144], ["H", 0.6439, 0.6929, 0.873], ["H", 0.9649, 0.4081, 0.8268], ["H", 0.0683, 0.4266, 0.8674]]}, "definitions": "The barrier for holes is the channel's valence edge less the insulator's, and that for electrons is the insulator's conduction edge less the channel's. By our own rule, the glass's valence edge passes over one filled level for every 20 anions, which in oxides usually puts it 0.2 to 0.7 eV under the highest, and with nitrogen can put it further. Its conduction edge passes over up to as many empty levels that are spread over fewer than ten atoms.", "run_times": ["r²SCAN and HSE06 on the channel in our DFT code, 2 runs (3 to 12 atoms): 17 to 235 s each on 16 vCPUs (AMD EPYC, Intel Xeon).", "melt, quench and vibrations of the glass with PET-MAD, 6 runs (125 atoms): 2,249 to 2,821 s each on 4 vCPUs (AMD EPYC).", "r²SCAN relaxation of the glass in our DFT code, 6 runs (125 atoms): 115 to 425 s each on 16 vCPUs (AMD EPYC, Intel Xeon).", "levels of the glass in our DFT code, once with HSE06 and twice with dielectric-dependent PBE0, 6 runs (125 atoms): 427 to 849 s each on 16 vCPUs (AMD EPYC, Intel Xeon).", "melt and quench of the film with PET-MAD, 16 runs (187 atoms): 1,332 to 4,235 s each on 4 vCPUs (AMD EPYC, Intel Xeon).", "relaxation of the sheet on the film with PET-MAD and D3, 16 runs (223 atoms): 534 to 2,017 s each on 4 vCPUs (AMD EPYC).", "r²SCAN+rVV10 relaxation of the stack in our DFT code, 16 runs (223 atoms): 117 to 391 s each on 16 vCPUs (AMD EPYC, Intel Xeon)."]}